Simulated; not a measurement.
{"formula": "Na2AgOsCl8", "space_group": "P2/m", "property": "magnetic ordering temperature, exchange couplings and magnons", "method": {"name": "r²SCAN+rVV10 fit to collinear orders' energies, with a classical Monte Carlo", "program": "The DFT code and UppASD 6.0.2", "known_error": "On insulators in our tests, it came within a quarter of the measured ordering temperature for 8 of 17, and was mostly too high."}, "notes": ["These values belong to the calculated collinear order, which may well not be the real one, and another order would have others.", "The couplings are from the energies of collinear orders, with the relaxed crystal held. 14 runs were made, in cells of up to 24 atoms. The k-meshes have 32 to 36 points.", "The Curie–Weiss temperature is much rougher than an ordering temperature, and can have the wrong sign where couplings compete.", "A coupling's neighbours are the number of such pairs that an atom of its first site has, on average.", "With the same couplings, quantum spins S would have mean-field and Curie–Weiss temperatures (S + 1)/S times as large as these classical ones.", "The values leave out spin–orbit coupling.", "The remaining notes are on the crystal's structure and ground state.", "The ground state's two gaps alone don't show whether spin–orbit coupling has inverted the bands.", "Without a U, the gap in r²SCAN+rVV10 of a compound with moments on an open d shell can be several times too narrow.", "The magnetic orders were compared without spin–orbit coupling, which is strong on Os, and can change which is lowest.", "r²SCAN+rVV10 can choose the wrong magnetic order, or give one to a crystal that really has none."], "caution": "Some of these results are doubtful; see the notes after them.", "structure": {"cell": {"a": 5.791, "b": 8.15, "c": 6.169, "beta": 93.08}, "sites": [["Na", "2i", 0, 0.2432, 0], ["Ag", "1g", 0.5, 0, 0.5], ["Os", "1h", 0.5, 0.5, 0.5], ["Cl", "2m", 0.2393, 0, 0.1858], ["Cl", "2n", 0.2678, 0.5, 0.1813], ["Cl", "4o", 0.2755, 0.2949, 0.6392]], "relaxed_in": "r²SCAN+rVV10", "starting_structure": "a calculated one from the Alexandria database"}, "values": {"neel_temperature_K": null, "mean_field_temperature_K": null, "curie_weiss_temperature_K": -170, "model_keeps_the_order": null, "magnon_bandwidth_meV": null, "mean_spins_with_what_they_induce_μB": {"Os": 2.9}, "chief_couplings": [{"pair": "Os–Os", "distance_Å": 5.79, "neighbours": 2, "spins": "opposed", "J_meV": -8.1}, {"pair": "Os–Os", "distance_Å": 6.17, "neighbours": 2, "spins": "parallel", "J_meV": -3.0}, {"pair": "Os–Os", "distance_Å": 8.15, "neighbours": 2, "spins": "opposed", "J_meV": -8.1}, {"pair": "Os–Os", "distance_Å": 8.23, "neighbours": 2, "spins": "opposed", "J_meV": -2.8}]}, "ground_state": {"method": "r²SCAN+rVV10", "program": "dft", "energy_above_hull_meV_per_atom": 52, "magnetic_order": "antiferromagnetic"}, "notes_on_the_results": {"notes": ["They are fitted to E = −Σ J e·e over pairs of unit vectors, so a positive J favours parallel spins. There are 4 couplings, out to 8.2 Å, which take in those of longer bonds. The fit misses the energies by 0.97 meV per spin, where those energies span 39 meV per spin. So large a misfit could hide weak couplings that matter, so the results are rough.", "All of one atom's couplings add up to: Os +32.1 meV. In such a sum each counts as positive where it favours this order. In the model, parallel spins lie 38 meV per spin above this order, with the structure held.", "Cooled in UppASD, the model ends in a spiral or canted state, 0.65 meV per spin below this order. That gain is 3.9% of the cooled state's energy. In that state the Os–Os pairs at 6.17 Å that are parallel in this order have a mean cosine of −0.50, and the Os–Os pairs at 8.23 Å that are opposed in this order have a mean cosine of +0.29. The gain is under twice what the fit misses its own energies by, so it doesn't show which state is really lower.", "In a classical Monte Carlo (UppASD) the cooled state orders at 67 K, against 127 K in mean field. Since that state isn't the collinear order that was calculated, neither of its temperatures is given as a value."]}, "run_times": {"this_property": ["r²SCAN+rVV10 single point, 14 runs (24 atoms, spin-polarised): from 16 s (32 k-points) to 31 s (36 k-points) on 16 vCPUs (Intel Xeon), summing to 5.2 min.", "UppASD, classical Heisenberg Monte Carlo temperature scan with the model's ground state (2 spins and 8 couplings per cell, supercells of some thousands of spins): 70 s on 16 vCPUs (AMD EPYC).", "Together these used 1.7 vCPU-hours."]}}